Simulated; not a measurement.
{"formula": "RbNp2F11", "space_group": "Ibam", "property": "magnetic ground state among collinear orders", "method": {"name": "r²SCAN+U (U = 1 eV on Np)", "program": "dft", "known_error": "Our tests don't give its error for the magnetic order of a compound of Np or Pu, and it can choose the wrong order, or give one to a crystal that really has none."}, "notes": ["The moments are spins alone, and a site's is that within a sphere whose radius is about 0.4 of its atom's shortest bond.", "A label such as F4 counts that element's sites, in the structure's order.", "The values with spin–orbit coupling rest on a further run, with no atom moved and the spins started along c. All the others leave it out. A small change in an actinide's spin doesn't show that the coupling matters little.", "The moments on neptunium are the spins alone, without the orbital moment, which opposes the spin and is usually as large or larger. The real moments on neptunium, and their order, may be quite different, or they may vanish.", "With spin–orbit coupling a gap in r²SCAN+U is usually too narrow, so it needn't be nearer the real one than the gap without."], "caution": "Some of these results are doubtful; see the notes after them.", "values": {"magnetic_order": "antiferromagnetic", "kind_of_order_is_decided_in_this_method": true, "net_moment_μB_per_formula_unit": 0.0, "site_moments_μB": {"Np": [1.76, -1.76], "F4": [0.04, -0.04], "F3": [0.04, -0.04]}, "with_spin_orbit": {"sizes_of_spin_moments_μB": {"Np": 1.64}}, "without_it_on_the_same_k_points": {"sizes_of_spin_moments_μB": {"Np": 1.76}}, "list_of_orders": [{"order": "the ground state's order (spins opposed in all of the Np–Np pairs at 4.54 Å, all at 4.57 Å and all at 6.87 Å)", "energy_meV_per_magnetic_atom": -1.2}, {"order": "spins opposed in all of the Np–Np pairs at 4.54 Å, all at 4.57 Å and none at 6.87 Å", "energy_meV_per_magnetic_atom": -1.2}, {"order": "spins opposed in all of the Np–Np pairs at 4.54 Å, none at 4.57 Å and all at 6.87 Å", "energy_meV_per_magnetic_atom": -0.9}, {"order": "spins opposed in all of the Np–Np pairs at 4.54 Å, none at 4.57 Å and none at 6.87 Å", "energy_meV_per_magnetic_atom": -0.9}, {"order": "parallel spins", "energy_meV_per_magnetic_atom": 0}]}, "structure": {"cell": {"a": 8.596, "b": 10.614, "c": 12.923}, "sites": [["Rb", "4a", 0, 0, 0.25], ["Np", "8j", 0.1498, 0.3239, 0], ["F", "4d", 0.5, 0, 0], ["F", "8j", 0.1415, 0.7131, 0], ["F", "16k", 0.0863, 0.2082, 0.1192], ["F", "16k", 0.244, 0.0721, 0.3878]], "relaxed_in": "r²SCAN+U (U = 1 eV on Np)", "starting_structure": "a calculated one from the Alexandria database"}, "ground_state": {"method": "r²SCAN+U", "program": "dft", "energy_above_hull_meV_per_atom": 18}, "notes_on_the_results": {"notes": ["By their coarse meshes of k-points, the list's energies can be several meV off.", "The crystal's relaxation moved far from the starting structure.", "Spins are opposed in all of the Np–Np pairs at 4.54 Å and in all at 4.57 Å. The spins form alternating (010) layers, 1.6 to 3.7 Å apart. The pairs that F bridges at over 140° are Np–F–Np at 4.54 Å (180°) and 4.57 Å (156°), all opposed.", "This is the lowest state found from 15 collinear starts. The list's distances and energies, per Np, are from rougher runs with fewer k-points, on the structure relaxed from parallel spins. With the full k-points, and relaxed only where that promised a gain, this state lies 1.2 meV per Np below parallel spins. Relaxing this order promised next to no gain, so its structure is the one to which the parallel start relaxed. The list leaves out further states, from −0.6 up.", "The electrons with a U may settle in several states, and this is the lowest that a search found in this cell."]}}